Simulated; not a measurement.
{"formula": "NaV(NH3)O3", "space_group": "P6_3", "property": "relaxed structure and formation energy", "method": {"name": "r²SCAN", "program": "dft", "known_error": "On oxides and halides in our tests, it missed measured formation enthalpies by 0.07 eV per atom and volumes by 1% on average. Its competing phases and elements may have used any of our builds. Put on one zero, their energies agreed within 0.13 meV per atom in nine of ten, but about one magnetic run in fifty ended in another state."}, "notes": ["A learned potential took the relaxation's first steps, and DFT finished it. No distortion of lower symmetry was looked for, except any that an order of spins or orbitals brings, so the crystal may be unstable against one.", "The hull is built from a list of measured and predicted phases of these elements, in the same method. Most of those were relaxed by a learned potential and then loosely by DFT, which in a few left the potential's cell as it was.", "In our tests the cohesive energies of 22 transition metals missed by 0.4 eV per atom on average, and a compound carries its elements' errors in proportion.", "The formation energy leaves out zero-point energy, which matters with so much hydrogen, and in our tests those of compounds rich in N–H bonds lay 0.06 to 0.19 eV per atom below their measured enthalpies.", "Our list of phases has no other structure of this formula, so none was compared.", "In a chromate or an alkali metal's vanadate, the gap in r²SCAN can be too wide, as four were by 15 to 23% in our tests."], "structure": {"cell": {"a": 5.979, "c": 6.181}, "sites": [["Na", "2a", 0, 0, 0], ["V", "2b", "1/3", "2/3", 0.1771], ["O", "6c", 0.1516, 0.3584, 0.251], ["N", "2b", "1/3", "2/3", 0.8503], ["H", "6c", 0.17, 0.6642, 0.7945]], "relaxed_in": "r²SCAN", "before_relaxation": {"source": "a calculated one from the Open Quantum Materials Database", "space_group": "P6_3", "cell": {"a": 5.925, "c": 5.909}, "sites": [["Na", "2a", 0, 0, 0], ["V", "2b", "1/3", "2/3", 0.17], ["O", "6c", 0.1457, 0.353, 0.2507], ["N", "2b", "1/3", "2/3", 0.8293], ["H", "6c", 0.1658, 0.6655, 0.774]]}}, "values": {"formation_energy_eV_per_atom": -1.532, "energy_above_hull_meV_per_atom": 9, "cohesive_energy_eV_per_atom": 4.43, "band_gap_eV": 4.1, "gap_is_direct": false, "least_direct_gap_eV": 4.2, "density_g_per_cm3": 2.41, "volume_Å3_per_atom": 10.63, "magnetic_order": "none", "dimensions_of_bonding": 3, "is_polar": true, "nearest_neighbours_Å": {"N–H": 1.03, "V–O": 1.67, "Na–O": 2.42}, "neighbours": {"Na": "6 O at 2.42 Å [NaO₆ octahedron, angles 83 to 96°]", "V": "3 O at 1.67 Å and 1 N at 2.02 Å [VO₃N tetrahedron, uneven bonds, angles 106 to 113°]", "O": "1 V at 1.67 Å and 2 Na at 2.42 Å", "N": "3 H at 1.03 Å and 1 V at 2.02 Å", "H": "1 N at 1.03 Å, facing 1 O at 1.88 Å (N–H···O 168°)"}, "shortest_distances_of_other_pairs_Å": {"Na–Na": 3.09, "Na–V": 3.62}, "lowest_mixture_of_other_formulas": [{"formula": "NH3", "space_group": "P2_13", "share_of_atoms": 0.351, "formation_energy_eV_per_atom": -0.34, "structure_is_from": "the Materials Project"}, {"formula": "Na3V5O12", "space_group": "Ia-3d", "share_of_atoms": 0.351, "formation_energy_eV_per_atom": -2.578, "structure_is_from": "Alexandria"}, {"formula": "Na3VO4·3H2O", "space_group": "R3", "share_of_atoms": 0.199, "formation_energy_eV_per_atom": -1.675, "structure_is_from": "the Materials Project"}, {"formula": "Na4V2O7", "space_group": "C2/c", "share_of_atoms": 0.076, "formation_energy_eV_per_atom": -2.414, "structure_is_from": "the Materials Project"}, {"formula": "N2", "space_group": "Pa-3", "share_of_atoms": 0.023, "formation_energy_eV_per_atom": -0.016, "structure_is_from": "the Materials Project"}], "energy_above_that_mixture_meV_per_atom": 9}, "notes_on_the_results": {"notes": ["Through its 6 O, Na shares faces with 2 Na, and corners with 6 V. Through its 3 O and 1 N, V shares corners with 6 Na.", "The formation energy is relative to bcc Na, bcc V, O₂ molecules, N₂ molecules and H₂ molecules.", "No moments survive from a start with parallel spins.", "The band gap is indirect, from Γ to M. The least direct gap lies at a point near k = (0.05, 0, 0.29). Here k is in the reciprocal axes of the conventional cell."]}, "run_times": {"relaxation_and_ground_state": ["The learned potential PET-OMat, first guess at the structure, which DFT may not use (18 atoms): 7 s on 4 vCPUs (AMD EPYC).", "r²SCAN single point, 2 runs (18 atoms): 15 s (294 k-points) and 21 s (4×4×4 k-mesh, spin-polarised) on 4 vCPUs (Intel Xeon).", "r²SCAN relaxation (18 atoms, 4×4×4 k-mesh, 8 steps): 18 s on 4 vCPUs (Intel Xeon).", "r²SCAN single point with band energies (18 atoms, 4×4×4 k-mesh, bands at 69 k-points): 8 s on 16 vCPUs (Intel Xeon).", "r²SCAN single point with band energies (18 atoms, 4×4×4 k-mesh, bands at 35 k-points): 15 s on 4 vCPUs (Intel Xeon).", "Together these used 7.2 vCPU-minutes."]}}